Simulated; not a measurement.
{"formula": "Y8Ge3PSe3", "space_group": "R-3m", "property": "relaxed structure and formation energy", "method": {"name": "r²SCAN+rVV10", "program": "dft"}, "notes": ["A learned potential took the relaxation's first steps, and DFT finished it. No distortion of lower symmetry was looked for, except any that an order of spins or orbitals brings, so the crystal may be unstable against one.", "The hull is built from a list of measured and predicted phases of these elements, in the same method. Most of those were relaxed by a learned potential and then loosely by DFT, which in a few left the potential's cell as it was.", "In our tests the cohesive energies of 22 transition metals missed by 0.4 eV per atom on average, and a compound carries its elements' errors in proportion.", "The states at the Fermi level are averaged over about 0.1 eV.", "A label such as Y1 counts that element's sites, in the structure's order.", "Our list of phases has no other structure of this formula, so none was compared."], "structure": {"cell": {"a": 8.185, "c": 19.944}, "sites": [["Y", "6c", 0, 0, 0.2459], ["Y", "18h", 0.1661, 0.8339, 0.5787], ["Ge", "9d", 0.5, 0, 0.5], ["P", "3b", 0, 0, 0.5], ["Se", "9e", 0.5, 0, 0]], "relaxed_in": "r²SCAN+rVV10", "before_relaxation": {"source": "a calculated one from the Alexandria database", "space_group": "R-3m", "cell": {"a": 8.222, "c": 20.068}, "sites": [["Y", "6c", 0, 0, 0.2463], ["Y", "18h", 0.1657, 0.8343, 0.5787], ["Ge", "9d", 0.5, 0, 0.5], ["P", "3b", 0, 0, 0.5], ["Se", "9e", 0.5, 0, 0]]}}, "values": {"formation_energy_eV_per_atom": -1.541, "energy_above_hull_meV_per_atom": 77, "cohesive_energy_eV_per_atom": 5.45, "band_gap_eV": 0.0, "states_at_fermi_level_per_eV_per_atom": 0.3, "unenhanced_sommerfeld_coefficient_mJ_per_K2_per_mol_of_atoms": 0.7, "density_g_per_cm3": 5.15, "volume_Å3_per_atom": 25.72, "magnetic_order": "none", "dimensions_of_bonding": 3, "is_polar": false, "nearest_neighbours_Å": {"Y–P": 2.83, "Y–Ge": 2.84, "Y–Se": 2.94}, "neighbours": {"Y1": "3 Ge at 2.84 Å and 3 Se at 2.94 Å", "Y2": "1 P at 2.83 Å, 2 Ge at 2.84 Å and 2 Se at 2.94 Å [YPSe₂, with angles of 88 and 90°]", "Ge": "6 Y at 2.84 Å [octahedron]", "P": "6 Y at 2.83 Å [PY₆ octahedron]", "Se": "6 Y at 2.94 Å [SeY₆ octahedron]"}, "shortest_distances_of_other_pairs_Å": {"Y–Y": 3.92}, "lowest_mixture_of_other_formulas": [{"formula": "Y4GePSe2", "space_group": "P2/m", "share_of_atoms": 0.533, "formation_energy_eV_per_atom": -1.869, "structure_is_from": "Alexandria"}, {"formula": "Y5Ge3", "space_group": "P6_3/mcm", "share_of_atoms": 0.267, "formation_energy_eV_per_atom": -0.948, "structure_is_from": "the Materials Project"}, {"formula": "Y3GeSe2", "space_group": "Immm", "share_of_atoms": 0.2, "formation_energy_eV_per_atom": -1.843, "structure_is_from": "OQMD"}], "energy_above_that_mixture_meV_per_atom": 77}, "notes_on_the_results": {"notes": ["Through its 3 Se, Y1 shares edges with 3 Y, and corners with 9 Y (Y–Se–Y 88 to 180°). Through its 1 P and 2 Se, Y2 shares edges with 3 Y, and corners with 9 Y (Y–P/Se–Y 88 to 180°). That count leaves out Ge.", "The formation energy is relative to hcp Y (ferromagnetic in r²SCAN+rVV10, unlike the real metal; the moments lower that metal by about 40 meV per Y atom), diamond Ge, black P (measured enthalpies usually start from red P or else from white P, which lies higher) and trigonal Se.", "No lower state came from starting with parallel spins."], "on_the_method": {"known_error": "On compounds with a large volume per atom in our tests, it missed measured formation enthalpies by 0.06 eV per atom and volumes by 1.7% on average. Its competing phases and elements may have used any of our builds. Put on one zero, their energies agreed within 0.13 meV per atom in nine of ten, but about one magnetic run in fifty ended in another state."}}, "run_times": {"relaxation_and_ground_state": ["The learned potential PET-MAD, first guess at the structure, which DFT may not use (15 atoms): 8 s on 4 vCPUs (AMD EPYC).", "r²SCAN+rVV10 single point, 2 runs (15 atoms): 24 s (108 k-points, light settings) and 35 s (3×3×3 k-mesh, spin-polarised) on 4 vCPUs (Intel Xeon).", "r²SCAN+rVV10 single point, 3 runs (15 atoms): from 8 s (108 k-points, spin-polarised, light settings) to 13 s (6×6×6 k-mesh) on 16 vCPUs, summing to 32 s.", "r²SCAN+rVV10 relaxation (15 atoms, 5×5×5 k-mesh, 5 steps): 8 s on 16 vCPUs (AMD EPYC).", "r²SCAN+rVV10 single point with band energies (15 atoms, 5×5×5 k-mesh, bands at 65 k-points): 45 s on 16 vCPUs (Intel Xeon).", "Together these used 27 vCPU-minutes."]}}